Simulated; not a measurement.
{"formula": "RbClO4", "space_group": "F-43m", "property": "band gap under pressure", "method": {"name": "r²SCAN, from cells of slightly less and more volume with the shape and atoms relaxed, at 0 K", "program": "dft", "known_error": "In our tests of r²SCAN on nine mostly stiff crystals without moments, the gap's dE/d ln V was on average 1.0 eV from the measured one and its dE/dP 7 meV per GPa, though a soft crystal's error per GPa can be many times that."}, "notes": ["The remaining notes are on the crystal's structure and ground state.", "A real form can lie above another if it is made at high pressure or temperature. DFT can also misrank two forms, as r²SCAN puts rutile above anatase, and hcp Co above bcc.", "The gap in r²SCAN is typically 20 to 30% too narrow, by our tests."], "values": {"gap_slope_with_pressure_meV_per_GPa": 111, "gap_slope_with_log_volume_eV": -1.81, "least_direct_gap_slope_with_log_volume_eV": -1.82, "hydrostatic_bulk_modulus_GPa": 16.3}, "measured": ["Measured on RbClO4 (Pnma): bulk modulus 17.1 GPa."], "structure": {"cell": {"a": 7.614}, "sites": [["Rb", "4a", 0, 0, 0], ["Cl", "4b", 0.5, 0.5, 0.5], ["O", "16e", 0.39, 0.39, 0.39]], "relaxed_in": "r²SCAN", "starting_structure": "a calculated one from the Materials Project"}, "ground_state": {"method": "r²SCAN", "program": "dft", "energy_above_hull_meV_per_atom": 53, "band_gap_eV": 6.14, "magnetic_order": "none"}, "notes_on_the_results": {"notes": ["With 2% less and more volume (steps of 0.02 in ln V), and the shape and atoms relaxed, the pressure changes by +0.35 and −0.30 GPa, which is a bulk modulus of 16.3 GPa.", "The r²SCAN gap changes by +36 meV when squeezed and by −36 meV when stretched, so dE/d ln V is −1.81 eV and dE/dP is 111.1 meV per GPa.", "The gap stays direct, so the least direct gap has nearly the same slope.", "The remaining notes are on the crystal's structure and ground state.", "Another structure of this formula, a measured one (COD 5910290) in space group Pnma, lies 35 meV per atom below the crystal."]}, "run_times": {"this_property": ["r²SCAN relaxation in a fixed cell, 3 runs (6 atoms, 7×7×7 k-mesh): from 4 s (1 step) to 8 s (3 steps) on 4 vCPUs (AMD EPYC), summing to 19 s.", "r²SCAN single point with band energies, 3 runs (6 atoms, 5×5×5 k-mesh, bands at 21 k-points): 5 s each on 4 vCPUs, summing to 15 s.", "Together these used 2.3 vCPU-minutes."]}}